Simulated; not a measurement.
{"formula": "Sr4RuO6", "space_group": "R-3c", "property": "altermagnetism and spin splitting", "method": {"name": "r²SCAN", "program": "dft", "known_error": "Its classing of a given order agreed with a second analysis for all 137 antiferromagnets in our tests, and r²SCAN overstated the largest splitting by 40% in the one metal that we set against photoemission (Yang et al., arXiv:2405.12575)."}, "notes": ["The splittings leave out spin–orbit coupling, and are between each band and the same band of the other spin at its k-point. Bands are paired in order of energy, which understates a splitting where they cross.", "A mean splitting is over a k-mesh with points where symmetry allows no splitting, which in our tests made it typically 5% too low, and can hide most of a small one.", "The search can miss an order that alternates from cell to cell, which would be no altermagnet. In our tests on 166 altermagnets that such a search had put below all other sorts of order, a missed one cut that lead by over 25% in a quarter of them, and lay below the altermagnet in two.", "The remaining notes are on the crystal's structure and ground state.", "r²SCAN can choose the wrong magnetic order, or give one to a crystal that really has none."], "caution": "The crystal's structure or ground state is in some doubt; see the notes after the results.", "structure": {"cell": {"a": 9.791, "c": 11.759}, "sites": [["Sr", "6a", 0, 0, 0.25], ["Sr", "18e", 0.3639, 0, 0.25], ["Ru", "6b", 0, 0, 0], ["O", "36f", 0.0275, 0.1842, 0.4018]], "relaxed_in": "r²SCAN", "starting_structure": "a calculated one from the Alexandria database"}, "values": {"is_altermagnet": true, "largest_spin_moment_within_a_sphere_μB": 1.17, "wave_type": "g", "mean_splitting_in_the_top_1_eV_of_filled_states_eV": 0.0, "mean_splitting_in_the_bottom_1_eV_of_empty_states_eV": 0.002, "largest_splitting_in_those_filled_states_eV": 0.002, "is_clearly_below_other_sorts_of_order": true, "best_other_order_less_best_altermagnet_meV_per_magnetic_atom": 1.8}, "ground_state": {"method": "r²SCAN", "program": "dft", "energy_above_hull_meV_per_atom": 0, "magnetic_order": "antiferromagnetic"}, "notes_on_the_results": {"notes": ["In the calculated order, spins are opposed in all of the Ru–Ru pairs at 5.88 Å and in all at 5.98 Å. The real crystal's pattern can be another.", "It is an altermagnet, of g-wave type. No translation or inversion takes one spin's atoms to the other's, but a twofold rotation does. So the two spins' bands are split, with a sign that changes across four surfaces through Γ. Of the orders that were searched, the best that isn't an altermagnet lies 1.8 meV per Ru higher. That compares the best order of each sort on the structure and k-points of the search's rougher runs, and so leaves out what each gains by relaxing. Some planes of its magnetic atoms lie 4.9 Å apart, and with the spins reversed in every other period across those it would be no altermagnet. With no atom moved, that order lies 4.2 meV per Ru higher. The energy that is given for the best other order counts that one too.", "The remaining notes are on the crystal's structure and ground state.", "Without a U, the gap in r²SCAN of a compound with moments on an open d shell can be several times too narrow.", "The ground state leaves out spin–orbit coupling, which is strong on Ru, and can change or remove the moments, and with them the order and any gap."]}, "run_times": {"this_property": ["r²SCAN single point, 2 runs (spin-polarised): 9 s (22 atoms, 80 k-points) and 25 s (44 atoms, 40 k-points) on 16 vCPUs (AMD EPYC)."]}}